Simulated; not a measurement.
{"formula": "WSe2", "space_group": "C2/m", "property": "electric field gradients and quadrupole couplings", "method": {"name": "r²SCAN+rVV10", "program": "dft", "known_error": "In our tests on 74 crystals, 83 quadrupole couplings of various elements lay typically 10% from the measured ones, and within 25% four times in five, though small ones can be far off."}, "notes": ["The gradients are for atoms at rest. Vzz is the tensor's principal value of largest size. A site's number counts its element's sites in the structure's order.", "Spin–orbit coupling is left out, which can move the gradients at and beside W. In our tests it moved some heavy elements' by next to nothing, and Bi's in Bi₂Se₃ by over half.", "We haven't compared a gradient at W with measurement, so the known error doesn't cover it."], "caution": "Some of these results are doubtful; see the notes after them.", "values": {"sites": {"W": {"Vzz_1e21_V_per_m2": 13.4, "asymmetry": 1.0}, "Se1": {"Vzz_1e21_V_per_m2": -15.8, "asymmetry": 0.83, "Vzz_axis": "at 73° to its shortest bond (to W)"}, "Se2": {"Vzz_1e21_V_per_m2": -7.3, "asymmetry": 0.76, "Vzz_axis": "at 48° to its shortest bond (to W)"}}}, "structure": {"cell": {"a": 13.57, "b": 3.297, "c": 5.905, "beta": 102.6}, "sites": [["W", "4i", 0.2437, 0, 0.3078], ["Se", "4i", 0.1451, 0, 0.8701], ["Se", "4i", 0.3916, 0, 0.6567]], "relaxed_in": "r²SCAN+rVV10", "starting_structure": "a calculated one from the Alexandria database"}, "ground_state": {"method": "r²SCAN+rVV10", "program": "dft", "energy_above_hull_meV_per_atom": 97, "magnetic_order": "none"}, "notes_on_the_results": {"notes": ["By Löwdin's projections, Se1's p orbital along the axis of Vzz holds 1.59 electrons, and the two across it 1.39 each on average; Se2's p orbital along the axis of Vzz holds 1.48 electrons, and the two across it 1.38 each on average. These counts move charge from anions to cations, so they compare only between sites with like neighbours, and to about 0.03 electron. In our tests an imbalance of under 0.2 electron followed the gradient poorly.", "At W, a coarser mesh of k-points may change the gradient by up to a quarter, or by 0.04 × 10²¹ V/m² where it is small.", "Where the asymmetry is near 1, Vzz's sign and axis say little.", "The remaining notes are on the crystal's structure and ground state.", "The crystal lies 97 meV per atom above another structure of this formula, a measured one (COD 9012193) in space group P6_3/mmc.", "The ground state's bands, in r²SCAN+rVV10, touch or overlap only slightly, and that functional can close a real gap."]}, "run_times": {"this_property": ["r²SCAN+rVV10 single point with electric field gradients, 2 runs (6 atoms): 20 s (1,440 k-points) and 42 s (3,300 k-points) on 16 vCPUs (Intel Xeon).", "r²SCAN+rVV10 single point (6 atoms, 756 k-points): 20 s on 16 vCPUs (Intel Xeon).", "Together these used 22 vCPU-minutes."]}}